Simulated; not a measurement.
{"formula": "Sr2GaGeN", "space_group": "P2_1/m", "property": "point defect", "of": {"defect": "C on N's site"}, "method": {"name": "r²SCAN supercell at one k-point, searched from several starting structures in PBEsol, corrected for its size, and set against HSE06's band edges", "program": "VASP 6.6.1, with our DFT code for the band edges and the permittivity, and pydefect 0.10.1 for the correction", "known_error": "Twenty-four acceptors' levels were 0.26 eV from measured ones on average, and mostly too deep; formation energies were 0.5 eV off for Schottky and Frenkel pairs, nearly all in halides, and a like calculation of neutral oxygen vacancies was 0.8 eV off."}, "notes": ["Charges from +3 to −1 were calculated, in a supercell of 50 atoms whose images lie 10.1 Å apart. There, at one mean-value k-point, away from Γ, VASP relaxed 18 defect structures with PBEsol, and then, with r²SCAN, the best at each charge that the defect held. A relaxation stops, often at its first step in the second functional, once it is predicted to gain under 4 meV more in the first or 8 meV in the second, and that gain is counted. One that runs out of steps may have up to 50 meV left. The size correction (after Kumagai and Oba) uses a static permittivity of 15 to 29 by axis.", "N₂ is taken as no richer than at 1000 K and 1 bar, and all else is at 0 K.", "Only the nearest neighbours are listed, so longer bonds may be left out."], "caution": "Some of these results are doubtful; see the notes after them.", "structure": {"cell": {"a": 6.915, "b": 4.065, "c": 8.772, "beta": 108.63}, "sites": [["Sr", "2e", 0.1871, 0.25, 0.3776], ["Sr", "2e", 0.2016, 0.25, 0.9661], ["Ga", "2e", 0.5351, 0.25, 0.7533], ["Ge", "2e", 0.6747, 0.25, 0.2987], ["N", "2e", 0.8224, 0.25, 0.8293]], "relaxed_in": "r²SCAN", "starting_structure": "a calculated one from the Materials Project"}, "values": {"host_band_gap_eV": 0.5, "stable_charges": [0, -1], "transition_levels": [{"charges": "0/-1", "above_valence_band_eV": 0.15, "below_conduction_band_eV": 0.35}], "formation_energy_with_fermi_level_at_valence_band_top_eV": {"+3": 3.4, "+2": 2.97, "+1": 3.03, "0": 2.45, "-1": 2.6}, "formation_energy_with_fermi_level_in_mid_gap_eV": 2.35, "growth_for_these_energies": {"favours_the_defect": "most", "chemical_potentials_from_elements_at_0_K_eV": {"C": -0.72, "N": -1.4}, "in_equilibrium_with": ["solid Sr₃Ga₂Ge₂ (structure by analogy)", "solid SrGa₂ from the Materials Project", "solid Sr₂Ge from the Materials Project", "solid SrCN₂ from the Materials Project"]}, "unpaired_electrons": {"0": 1, "-1": 0}}, "ground_state": {"method": "r²SCAN", "program": "our DFT code", "energy_above_hull_meV_per_atom": 0, "magnetic_order": "none"}, "notes_on_the_results": {"notes": ["Aligned by the mean electrostatic potential, HSE06's valence-band top lies 0.20 eV below r²SCAN's, and its conduction-band bottom 0.10 eV above r²SCAN's, whose gap is 0.20 eV with the supercell's settings. Unless it is said below, a deep level stays put while those edges move, so its depth changes by that edge's shift.", "No positive state was found to be stable in the gap (though the crossing (+2/0) lies only 0.26 eV inside the valence band).", "At a charge of −1, it has 1 Ga at 1.90 Å and 5 Sr at 2.54 to 2.75 Å, where N had 1 Ga at 1.88 Å and 5 Sr at 2.51 to 2.75 Å. At a charge of 0, with one unpaired electron and 51% of the atoms' spin on one C, it has 1 Ga at 1.90 Å and 5 Sr at 2.63 to 2.80 Å, where N had 1 Ga at 1.88 Å and 5 Sr at 2.51 to 2.75 Å.", "At a charge of +1 it or the atoms near it can rearrange, but the best such structure that was found misses being stable by 0.58 eV where it comes nearest: it has 1 N at 1.29 Å, 1 Ga at 2.06 Å and 2 Sr at 2.76 to 2.79 Å, where N had 1 Ga at 1.88 Å and 5 Sr at 2.51 to 2.75 Å (of which 3 Sr are now 2.83 to 3.04 Å away), and lies 0.3 Å off the site, and one N atom has moved 2.5 Å towards the defect's site.", "Not every starting structure settled in the search for a distortion that traps a hole at a charge of −1, so a lower state at a charge of 0 may have been missed.", "The remaining notes are on the crystal's structure and ground state.", "In r²SCAN, a gap as narrow as this crystal's is often half the real one, or less."]}, "run_times": {"this_property": ["Our DFT code, r²SCAN single point (10 atoms, 36 k-points): 8 s on 4 vCPUs (AMD EPYC).", "Our DFT code, HSE06 single point with band energies (10 atoms, 72 k-points, bands at 3 k-points): 1.8 min on 16 vCPUs (AMD EPYC).", "Our DFT code, r²SCAN single point with band energies (10 atoms, 96 k-points, bands at 4 k-points): 13 s on 4 vCPUs (AMD EPYC).", "Our DFT code, r²SCAN DFPT Γ-point phonons, permittivity and Born charges with their ground state (10 atoms, 96 k-points, 672-point k-mesh for the density and further k-points of its own for the field's response): 3.1 min on 16 vCPUs (AMD EPYC).", "pydefect, finite-size charge corrections, 19 runs: 2 to 4 s each on 4 vCPUs, summing to 47 s.", "Its runs, timed or not, include those on the perfect crystal, and any on an element, but not those behind its hull of competing phases."]}}